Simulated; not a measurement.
{"formula": "AlTi4N3", "space_group": "P6_3/mmc", "property": "a calculation that gave no result", "of": "the optical frequencies, with the atoms that move in each", "method": {"name": "lattice dynamics at Γ, starting from the crystal as relaxed in HSE06+D3", "program": "our DFT code", "in_general": "The harmonic frequencies at the zone centre of the primitive cell are calculated in the ground state's own method and magnetic order, for a metal or an insulator. They leave out the longitudinal shift, anharmonicity and the rest of the zone, so they can't show that a crystal is stable. Against 15 or more crystals' measurements, r²SCAN's and HSE06's highest frequency was typically 2 or 3% off, more if soft. Our DFT code gives the force constants, or VASP the forces on displaced atoms, from which our own scripts take them. The scripts impose the crystal's symmetry and the acoustic sum rule, and find the modes."}, "notes": ["Its times may leave out other runs that it had begun."], "structure": {"cell": {"a": 2.927, "c": 22.951}, "sites": [["Al", "2c", "1/3", "2/3", 0.25], ["Ti", "4e", 0, 0, 0.1552], ["Ti", "4f", "1/3", "2/3", 0.0541], ["N", "2a", 0, 0, 0], ["N", "4f", "1/3", "2/3", 0.6055]], "relaxed_in": "HSE06+D3", "starting_structure": "a measured one from the Crystallography Open Database"}, "notes_on_the_results": {"notes": ["It was stopped before it finished."]}, "run_times": {"this_calculation": ["Our DFT code, HSE06+D3 finite-difference Γ-point phonons with their ground state, unfinished (16 atoms, 867 k-points): 10 h on 32 vCPUs (Intel Xeon)."]}}